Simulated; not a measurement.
{"formula": "Ca2OsO6", "space_group": "P4_2/mnm", "property": "band gap", "method": {"name": "HSE06, without phonons or spin–orbit coupling, but for the values that name the coupling", "program": "dft", "known_error": "In our tests on 13 compounds of Ru, Rh or Os without moments, to which it gave under 2.3 eV, HSE06's gap was always wider than the measured one, by 0.35 eV on average."}, "notes": ["The change that spin–orbit coupling makes to the gap is from HSE06 made self-consistent with it."], "structure": {"cell": {"a": 5, "c": 9.883}, "sites": [["Ca", "4e", 0, 0, 0.3319], ["Os", "2a", 0, 0, 0], ["O", "4f", 0.2605, 0.2605, 0], ["O", "8j", 0.3194, 0.3194, 0.3649]], "relaxed_in": "r²SCAN", "starting_structure": "a calculated one from the Open Quantum Materials Database"}, "values": {"band_gap_eV": 2.02, "gap_type": "direct", "valence_top_at": "Γ", "conduction_bottom_at": "Γ", "least_direct_gap_eV": 2.02, "band_gap_with_spin_orbit_eV": 1.93, "least_direct_gap_with_spin_orbit_eV": 1.93}, "ground_state": {"method": "r²SCAN", "program": "dft", "energy_above_hull_meV_per_atom": 0, "band_gap_eV": 1.17, "band_gap_with_spin_orbit_eV": 1.09, "magnetic_order": "none"}, "run_times": {"this_property": ["HSE06 single point, 2 runs (18 atoms): 7 s (18 k-points) and 19 s (64 k-points) on 16 vCPUs (AMD EPYC).", "HSE06+SOC single point (18 atoms, 18 k-points): 33 s on 16 vCPUs (AMD EPYC).", "Together these used 16 vCPU-minutes."]}}